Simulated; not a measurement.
{"formula": "LiAgBi2S4", "space_group": "P2/m", "property": "spin–orbit splittings at the band edges", "method": {"name": "r²SCAN with spin–orbit coupling", "program": "dft", "known_error": "In our tests on 11 semiconductors with no atom heavier than tellurium, r²SCAN's split-off energies were typically 5% under the measured ones (in Carrier and Wei, arXiv:cond-mat/0403409), while its gaps are usually too narrow, and its spin splittings have had only one test against measurement (Sakano et al., arXiv:1205.3005)."}, "notes": ["The bands, and so the gap, were made self-consistent with spin–orbit coupling, with no atom moved.", "The crystal has an inversion, which with time reversal keeps every level twofold, so no band's spins are split.", "Coordinates of k are in the reciprocal axes of the conventional cell.", "The remaining notes are on the crystal's structure and ground state.", "r²SCAN puts Cu's and Ag's filled d levels too high, so such a compound's gap is typically 0.6 to 1.1 eV too narrow, and can close.", "With spin–orbit coupling a gap in r²SCAN is usually too narrow, so it needn't be nearer the real one than the gap without."], "structure": {"cell": {"a": 6.781, "b": 3.995, "c": 6.927, "beta": 110.18}, "sites": [["Li", "1a", 0, 0, 0], ["Ag", "1f", 0, 0.5, 0.5], ["Bi", "1e", 0.5, 0.5, 0], ["Bi", "1g", 0.5, 0, 0.5], ["S", "2m", 0.2418, 0, 0.7474], ["S", "2n", 0.2421, 0.5, 0.2447]], "relaxed_in": "r²SCAN", "starting_structure": "a calculated one from the Alexandria database"}, "values": {"r²SCAN_gap_without_the_coupling_eV": 0.86, "r²SCAN_gap_with_the_coupling_eV": 0.41, "valence_top_at": "zone-boundary point k = (0, 0.5, 0)", "conduction_bottom_at": "zone-boundary point k = (0.5, 0, 0)", "valence_spin_splitting_meV": 0, "valence_spin_splitting_coefficient_α_eV_Å": 0, "conduction_spin_splitting_meV": 0, "conduction_spin_splitting_coefficient_α_eV_Å": 0}, "ground_state": {"method": "r²SCAN", "program": "dft", "energy_above_hull_meV_per_atom": 8, "magnetic_order": "none"}, "notes_on_the_results": {"notes": ["Without the coupling, neither edge is a threefold level that lies clear of the other bands, so no split-off energy is given."]}, "run_times": {"this_property": ["r²SCAN+SOC single point with band energies (8 atoms, 96 k-points, with a search for the band edges over many further k-points): 10 s on 16 vCPUs (Intel Xeon)."]}}